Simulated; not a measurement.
{"formula": "Hf2TeS6", "space_group": "C2/m", "property": "point defect", "of": {"defect": "Te on Hf's site"}, "method": {"name": "HSE06 supercell at one k-point, with the atoms held where r²SCAN+rVV10 left them after a search in PBEsol, and corrected for its size", "program": "VASP 6.6.1, with our DFT code for the band gap and the permittivities, and pydefect 0.10.1 for the correction"}, "notes": ["Charges from +2 to 0 were calculated, in a supercell of 54 atoms whose images lie 11.0 Å apart. There, at one mean-value k-point, away from Γ, VASP relaxed ten defect structures with PBEsol, and then, with r²SCAN+rVV10, the best at each charge that the defect held. A relaxation stops, often at its first step in the second functional, once it is predicted to gain under 4 meV more in the first or 8 meV in the second, and that gain is counted. One that runs out of steps may have up to 50 meV left. The size correction (after Kumagai and Oba) uses a static permittivity of 5 to 137 by axis.", "Only the nearest neighbours are listed, so longer bonds may be left out.", "The remaining notes are on the crystal's structure and ground state.", "The gap in r²SCAN+rVV10 is typically 20 to 30% too narrow, by our tests."], "caution": "Some of these results are doubtful; see the notes after them.", "structure": {"cell": {"a": 16.123, "b": 3.676, "c": 7.354, "beta": 102.36}, "sites": [["Hf", "4i", 0.3307, 0, 0.6625], ["Te", "2a", 0, 0, 0], ["S", "4i", 0.1673, 0, 0.0951], ["S", "4i", 0.1698, 0, 0.5785], ["S", "4i", 0.4932, 0, 0.7389]], "relaxed_in": "r²SCAN+rVV10", "starting_structure": "a calculated one from the Alexandria database"}, "values": {"host_band_gap_eV": 1.75, "stable_charges": [0], "further_charges_may_be_stable": true, "transition_levels": []}, "ground_state": {"method": "r²SCAN+rVV10", "program": "our DFT code", "energy_above_hull_meV_per_atom": 71, "magnetic_order": "none"}, "notes_on_the_results": {"notes": ["VASP then ran HSE06 on two of the defect's structures and on the perfect cell, with the atoms held. Those are the states that were stable in r²SCAN or might become so, and the hybrid hasn't tested any other charge. The valence-band top is the perfect cell's highest level, moved by r²SCAN's step from its k-point to the true top, and the gap of 1.8 eV is HSE06's by our DFT code. These values leave out spin–orbit coupling, which hardly changes the ground state's gap.", "The defect is neutral at every Fermi level, with no level found in the gap. No positive state was found to be stable in the gap (though the crossing (+1/0) lies only 0.06 eV inside the valence band). No negative state was found to be stable in the gap.", "Counting from the valence-band top, the study from r²SCAN+rVV10's energies, in the same gap, has no level in the gap.", "At a charge of 0, it has 6 S at 2.60 to 2.66 Å, where Hf had 6 S at 2.55 Å.", "No run was made at a negative charge, since the search stops where PBEsol shows no level of the defect's own for more electrons, so such a state isn't ruled out."], "on_the_method": {"known_error": "This sort of defect wasn't checked systematically, but donors' levels deeper than 0.1 eV were 0.3 eV from measured ones on average, and anion vacancies' 0.5 eV."}}, "run_times": {"this_property": ["Our DFT code, r²SCAN single point, 2 runs (9 atoms): 9 s (36 k-points) and 13 s (200 k-points) on 4 vCPUs (AMD EPYC).", "Our DFT code, r²SCAN single point with band energies, 3 runs (9 atoms, 36 k-points): from 11 s (bands at 25 k-points) to 22 s (bands at 110 k-points) on 4 vCPUs (AMD EPYC), summing to 48 s.", "Our DFT code, HSE06 single point with band energies (9 atoms, 80 k-points, bands at 4 k-points): 97 s on 16 vCPUs (AMD EPYC).", "Our DFT code, r²SCAN single point with band energies (9 atoms, 96 k-points, bands at 4 k-points): 18 s on 4 vCPUs (Intel Xeon).", "Our DFT code, r²SCAN DFPT Γ-point phonons, permittivity and Born charges with their ground state (9 atoms, 80 k-points, further k-points of its own for the field's response): 38 s on 16 vCPUs (AMD EPYC).", "Our DFT code, r²SCAN DFPT Γ-point phonons with their ground state (9 atoms, 288 k-points): 74 s on 16 vCPUs (Intel Xeon).", "pydefect, finite-size charge corrections, 7 runs: 2 to 4 s each on 4 vCPUs, summing to 22 s.", "Its runs, timed or not, include those on the perfect crystal, and the semilocal search for the defect's structures."]}}